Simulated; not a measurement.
{"formula": "TaWTeSe3", "space_group": "Pm", "property": "refractive index and optical absorption", "method": {"name": "r²SCAN+rVV10 by independent particles, moved to HSE06's gap, without excitons, local fields, phonons or spin–orbit coupling", "program": "dft", "known_error": "In our test on PbTe, whose gap spin–orbit coupling nearly closes, this method falsely made it a solar cell of 28% efficiency."}, "notes": ["Spin–orbit coupling, which is left out, may change the gap and this spectrum.", "The onsets share the error of HSE06's gap. We have no test on such magnets, and in our tests on 44 magnetic insulators of 3d metals HSE06 missed the measured gap by 0.7 eV on average.", "The remaining notes are on the crystal's structure and ground state.", "The ground state's two gaps alone don't show whether spin–orbit coupling has inverted the bands.", "With spin–orbit coupling a gap in r²SCAN+rVV10 is usually too narrow, unless the bands are inverted, so it needn't be nearer the real one than the gap without.", "r²SCAN+rVV10 can choose the wrong magnetic order, or give one to a crystal that really has none."], "caution": "Some of these results are doubtful; see the notes after them.", "structure": {"cell": {"a": 5.967, "b": 3.442, "c": 6.929, "beta": 106.43}, "sites": [["Ta", "1a", 0, 0, 0], ["W", "1b", 0.471, 0.5, 0.001], ["Te", "1a", 0.7391, 0, 0.2766], ["Se", "1a", 0.5726, 0, 0.7658], ["Se", "1b", 0.0696, 0.5, 0.7468], ["Se", "1b", 0.2362, 0.5, 0.2541]], "relaxed_in": "r²SCAN+rVV10", "starting_structure": "a calculated one, made by putting other elements into a structure from the Materials Project or the Crystallography Open Database and relaxing it with the learned potential PET-OMat"}, "values": {"refractive_index_at_long_wavelengths": 5.12, "electronic_permittivity": 26.2, "refractive_index_at_589_nm": 3.54, "refractive_index_at_589_nm_by_polarisation": {"nearly perpendicular to the ab plane": 3.05, "at 5° from a": 3.58, "along b": 3.95}, "birefringence_at_long_wavelengths": 2.371, "birefringence_at_589_nm": 0.902, "abbe_number": null, "onset_of_direct_absorption_at_1_per_μm_eV": 0.64, "onset_above_band_gap_eV": 0.17, "onset_of_direct_absorption_at_10_per_μm_eV": 0.64, "direct_absorption_at_589_nm_per_μm": 9.4, "efficiency_of_an_ideal_solar_cell_0.5_μm_thick_by_direct_absorption_percent": 12.1}, "ground_state": {"method": "r²SCAN+rVV10", "program": "dft", "energy_above_hull_meV_per_atom": 21, "magnetic_order": "antiferromagnetic"}, "notes_on_the_results": {"notes": ["Spin–orbit coupling takes much of r²SCAN+rVV10's gap, so this spectrum, which lacks it, may be far from the real one.", "Every transition is moved up by 0.33 eV, which makes the least direct gap 0.64 eV, as in HSE06. The band gap in HSE06 is 0.47 eV, and without phonons nothing is absorbed between the two.", "The transition across r²SCAN+rVV10's least direct gap is weak: its Kane energy 2|p|²/m is 0.31 eV, as a mean over polarisations. The first transition at that point whose mean Kane energy is 1 eV or more lies 2.63 eV higher. But absorption is strong just above that gap, so the transition across the least direct gap doesn't describe the edge.", "Up to 8 eV, the mean ε₂, smoothed by 0.1 eV, has peaks of 45 at 0.7 eV and 14 at 4.4 eV.", "Light of 589 nm lies above the direct gap, so the index there is the real part of a complex one, which we haven't tested and which can change fast with the wavelength. The mean index rises by 0.3176 from 656 to 486 nm, for an Abbe number of 8.0, which doesn't count, since the crystal absorbs at or near those wavelengths.", "Sunlight (AM1.5G) offers 66.8 mA/cm² above the band gap of 0.47 eV, of which a film 500 nm thick on a mirror, with no reflection at its front, absorbs 60.8 by direct transitions. With only the radiative loss of a perfect absorber with that gap, a film's efficiency would be 12.1%. That is as uncertain as the absorption near the edge.", "The shift exceeds the gap that it corrects, so the strength of the absorption near the edge is uncertain. Where that absorption is strong, the index is uncertain too, even at long wavelengths. In a magnet one shift for all transitions is crude, and those within an ion's own shell, which colour many such crystals, are missing. Local fields would lower the index and the absorption most for light polarised perpendicular to its layers. In our tests on four layered semiconductors, that index less the one within the layers was 0.2 to 0.6 too high, so a large birefringence may be half the real one, and a small one many times too small or of the wrong sign. If p, d or f levels of W and Te form a band edge, spin–orbit coupling mixes them, which can brighten a weak or forbidden transition, though not one that parity forbids.", "HSE06 can hold up moments and open a false gap in a compound of a 4d or 5d metal that is really a metal, as many ruthenates and molybdates are.", "The remaining notes are on the crystal's structure and ground state.", "In r²SCAN+rVV10, a gap as narrow as this crystal's is often half the real one, or less."]}, "run_times": {"this_property": ["HSE06 single point with band energies, 3 runs (12 atoms, 3×3×3 k-mesh, spin-polarised): from 82 s (bands at 10 k-points) to 1.8 min (bands at 15 k-points) on 16 vCPUs (AMD EPYC), summing to 4.7 min.", "PBEsol+U single point (12 atoms, 16 k-points, spin-polarised): 12 s on 4 vCPUs (AMD EPYC).", "HSE06 single point (12 atoms, 3×3×3 k-mesh, spin-polarised): 51 s on 16 vCPUs (AMD EPYC).", "r²SCAN+rVV10 single point with independent-particle optics (12 atoms, 7×7×7 k-mesh, 163 bands, k·p interpolation between the k-points, spin-polarised): 2.6 min on 16 vCPUs (AMD EPYC).", "r²SCAN+rVV10 single point with independent-particle optics (12 atoms, 7×7×7 k-mesh, 1 k-point for the optics, 36 empty bands, spin-polarised): 2.2 min on 16 vCPUs (AMD EPYC).", "Together these used 2.8 vCPU-hours."]}}